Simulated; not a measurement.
{"formula": "Ca3Au2Ge4", "space_group": "C2/m", "property": "electric field gradients and quadrupole couplings", "method": {"name": "r²SCAN", "program": "dft", "known_error": "These runs use's own PAW data, which differ from the ground state's."}, "notes": ["The gradients are for atoms at rest. Vzz is the tensor's principal value of largest size. A coupling is the size of eQVzz/h, for the isotope's tabulated quadrupole moment Q (Stone, IAEA, INDC(NDS)-0833, 2021). A site's number counts its element's sites in the structure's order.", "Spin–orbit coupling is left out, which can move the gradients at and beside Au. In our tests it moved some heavy elements' by next to nothing, and Bi's in Bi₂Se₃ by over half."], "caution": "Some of these results are doubtful; see the notes after them.", "values": {"sites": {"Ca1": {"Vzz_1e21_V_per_m2": 0.85, "asymmetry": 0.02, "isotope": "43Ca", "quadrupole_coupling_size_MHz": 0.841, "highest_NQR_line_MHz": 0.18}, "Ca2": {"Vzz_1e21_V_per_m2": -0.45, "asymmetry": 0.29, "isotope": "43Ca", "quadrupole_coupling_size_MHz": 0.448, "highest_NQR_line_MHz": 0.095}, "Au": {"Vzz_1e21_V_per_m2": 32.0, "asymmetry": 0.06, "Vzz_axis": "at 90° to its shortest bond (to Ge)", "isotope": "197Au", "quadrupole_coupling_size_MHz": 423, "highest_NQR_line_MHz": 212}, "Ge1": {"Vzz_1e21_V_per_m2": -3.25, "asymmetry": 0.38, "isotope": "73Ge", "quadrupole_coupling_size_MHz": 15.4, "highest_NQR_line_MHz": 2.54}, "Ge2": {"Vzz_1e21_V_per_m2": 9.0, "asymmetry": 0.17, "isotope": "73Ge", "quadrupole_coupling_size_MHz": 42.7, "highest_NQR_line_MHz": 7.09}}}, "structure": {"cell": {"a": 11.35, "b": 4.304, "c": 8.574, "beta": 101.13}, "sites": [["Ca", "2a", 0, 0, 0], ["Ca", "4i", 0.3333, 0, 0.3335], ["Au", "4i", 0.3912, 0, 0.7198], ["Ge", "4i", 0.0535, 0, 0.3908], ["Ge", "4i", 0.2805, 0, 0.9435]], "relaxed_in": "r²SCAN", "starting_structure": "a calculated one from the Alexandria database"}, "ground_state": {"method": "r²SCAN", "program": "dft", "energy_above_hull_meV_per_atom": 30, "magnetic_order": "none"}, "notes_on_the_results": {"notes": ["By Löwdin's projections in the DFT code, Au's d orbitals hold 9.59 electrons, and dxy + dx²−y² − (dxz + dyz)/2 − dz² is −0.08, with z along the axis of Vzz. These counts move charge from anions to cations, so they compare only between sites with like neighbours, and to about 0.03 electron. A positive imbalance makes Vzz more positive, but uneven p orbitals, which aren't counted, often outweigh it.", "The gradient at Au is less sure than the known error says. Those of linear gold(I) were 11 to 38% too small, and those of square-planar gold(III) up to 1.9 mm/s off, most of all where the measured one is near zero.", "At Ca1, Ca2, Ge1 and Ge2, a coarser mesh of k-points may change the gradient by up to a quarter, or by 0.04 × 10²¹ V/m² where it is small."]}, "run_times": {"this_property": ["r²SCAN single point with electric field gradients (9 atoms, 1,920 k-points): 32 s on 16 vCPUs (Intel Xeon).", "r²SCAN single point with electric field gradients on a coarser k-mesh as a check (9 atoms, 960 k-points): 90 s on 4 vCPUs (Intel Xeon).", "r²SCAN single point (9 atoms, 480 k-points): 16 s on 16 vCPUs (AMD EPYC).", "Together these used 19 vCPU-minutes."]}}